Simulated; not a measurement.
{"formula": "ZnInGeAs3", "space_group": "Cm", "property": "relaxed structure and formation energy", "method": {"name": "r²SCAN+rVV10", "program": "dft", "known_error": "On compounds with a large volume per atom in our tests, it missed measured formation enthalpies by 0.06 eV per atom and volumes by 1.7% on average. Its competing phases and elements may have used one too. Put on one zero, their energies agreed within 0.13 meV per atom in nine of ten, but about one magnetic run in fifty ended in another state."}, "notes": ["A learned potential took the relaxation's first steps, and DFT finished it. No distortion of lower symmetry was looked for, except any that an order of spins or orbitals brings, so the crystal may be unstable against one.", "The hull is built from a list of measured and predicted phases of these elements, in the same method. Most of those were relaxed by a learned potential and then loosely by DFT, which in a few left the potential's cell as it was.", "A label such as As1 counts that element's sites, in the structure's order.", "Our list of phases has no other structure of this formula, so none was compared."], "caution": "Some of these results are doubtful; see the notes after them.", "values": {"formation_energy_eV_per_atom": -0.238, "energy_above_hull_meV_per_atom": 26, "cohesive_energy_eV_per_atom": 3.17, "band_gap_eV": 0.0, "states_at_fermi_level_per_eV_per_atom": 0.003, "unenhanced_sommerfeld_coefficient_mJ_per_K2_per_mol_of_atoms": 0.008, "density_g_per_cm3": 5.47, "volume_Å3_per_atom": 24.15, "magnetic_order": "none", "dimensions_of_bonding": 3, "is_polar": true, "nearest_neighbours_Å": {"Ge–As": 2.4, "Zn–As": 2.42, "In–As": 2.61}, "neighbours": {"Zn": "4 As (2 at 2.42, 1 at 2.46 and 1 at 2.47 Å) [ZnAs₄ tetrahedron, angles 106 to 115°]", "In": "4 As (2 at 2.61, 1 at 2.62 and 1 at 2.65 Å) [InAs₄ tetrahedron, angles 103 to 111°]", "Ge": "4 As (1 at 2.40, 1 at 2.42 and 2 at 2.50 Å) [GeAs₄ tetrahedron]", "As1": "1 Zn at 2.47 Å, 2 Ge at 2.50 Å and 1 In at 2.65 Å", "As2": "1 Ge at 2.40 Å, 2 Zn at 2.42 Å and 1 In at 2.62 Å", "As3": "1 Ge at 2.42 Å, 1 Zn at 2.46 Å and 2 In at 2.61 Å"}, "shortest_distances_of_other_pairs_Å": {"Zn–Ge": 3.97}, "lowest_mixture_of_other_formulas": [{"formula": "ZnGeAs2", "space_group": "I-42d", "share_of_atoms": 0.667, "formation_energy_eV_per_atom": -0.215, "structure_is_from": "the Materials Project"}, {"formula": "InAs", "space_group": "F-43m", "share_of_atoms": 0.333, "formation_energy_eV_per_atom": -0.36, "structure_is_from": "the Materials Project"}], "energy_above_that_mixture_meV_per_atom": 26}, "structure": {"cell": {"a": 13.531, "b": 4.082, "c": 5.804, "beta": 115.29}, "sites": [["Zn", "2a", 0, 0, 0], ["In", "2a", 0.3321, 0, 0.3172], ["Ge", "2a", 0.662, 0, 0.6373], ["As", "2a", 0.1545, 0, 0.8793], ["As", "2a", 0.5065, 0, 0.229], ["As", "2a", 0.8328, 0, 0.5982]], "relaxed_in": "r²SCAN+rVV10", "before_relaxation": {"source": "a calculated one from the Alexandria database", "space_group": "Cm", "cell": {"a": 13.766, "b": 4.163, "c": 5.891, "beta": 115.22}, "sites": [["Zn", "2a", 0, 0, 0], ["In", "2a", 0.332, 0, 0.3164], ["Ge", "2a", 0.6625, 0, 0.637], ["As", "2a", 0.1547, 0, 0.879], ["As", "2a", 0.5064, 0, 0.2279], ["As", "2a", 0.8332, 0, 0.5966]]}}, "notes_on_the_results": {"notes": ["The states at the Fermi level are averaged over about 0.1 eV. The mesh of k-points doesn't resolve so few, so they and the Sommerfeld coefficient are only rough.", "Through its 4 As, Zn shares corners with 2 Zn (Zn–As–Zn 115°), 5 In and 5 Ge. Through its 4 As, In shares corners with 5 Zn, 2 In (In–As–In 103°) and 5 Ge. Through its 4 As, Ge shares corners with 5 Zn, 5 In and 2 Ge (Ge–As–Ge 109°).", "The formation energy is relative to hcp Zn, fcc In, diamond Ge and grey As.", "No moments survive from a start with parallel spins.", "Any gap is under 0.05 eV, as the valence and conduction bands touch or nearly do. They are at most 0.01 eV apart.", "Its bands, in r²SCAN+rVV10, touch or overlap only slightly, and that functional can close a real gap."]}, "run_times": {"relaxation_and_ground_state": ["The learned potential PET-MAD, first guess at the structure, which DFT may not use (6 atoms): 14 s on 4 vCPUs (AMD EPYC).", "r²SCAN+rVV10 single point, 2 runs (6 atoms): 12 s (64 k-points, spin-polarised) and 12 s (243 k-points, light settings) on 4 vCPUs (AMD EPYC).", "r²SCAN+rVV10 single point, 2 runs (6 atoms): 10 s (243 k-points, spin-polarised, light settings) and 11 s (576 k-points) on 16 vCPUs (AMD EPYC).", "r²SCAN+rVV10 relaxation, 2 runs (6 atoms): 11 s (135 k-points, 6 steps) and 13 s (243 k-points, 3 steps) on 16 vCPUs (AMD EPYC).", "r²SCAN+rVV10 single point with band energies, 2 runs (6 atoms, 320 k-points): 17 s (bands at 414 k-points) and 30 s (bands at 1,353 k-points) on 16 vCPUs (AMD EPYC).", "r²SCAN+rVV10 single point with band energies (6 atoms, 320 k-points, bands at 15 k-points): 15 s on 4 vCPUs (AMD EPYC).", "Together these used 28 vCPU-minutes."]}}